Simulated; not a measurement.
{"formula": "Y2Cu2Zn", "space_group": "P4/mbm", "property": "Bader charges", "method": {"name": "r²SCAN, with Bader's analysis of the density", "program": "our DFT code", "known_error": "In our tests on over 100 crystals, our DFT code's and VASP's mean charges of an element differed by 0.01 e in the median, and by about 0.3 e at most, in perchlorates, where our DFT code's match a calculation with all the electrons."}, "notes": ["A Bader charge is not an oxidation state: in a salt it's usually smaller, and in an alloy it also counts how the atoms share the space.", "Our own script averages the atoms' charges, and gives any maximum of the density on a bond between two like atoms of a non-metal or metalloid to those atoms.", "Electrons between the atoms, as in an electride, count as an atom's unless the density has a maximum there."], "values": {"mean_charges_e": {"Y": 1.58, "Cu": -1.19, "Zn": -0.78}, "mean_basin_volumes_Å3": {"Y": 16.4, "Cu": 21.4, "Zn": 24.3}}, "structure": {"cell": {"a": 7.279, "c": 3.772}, "sites": [["Y", "4g", 0.1802, 0.6802, 0], ["Cu", "4h", 0.3807, 0.8807, 0.5], ["Zn", "2b", 0, 0, 0.5]], "relaxed_in": "r²SCAN", "starting_structure": "a calculated one from the Alexandria database"}, "ground_state": {"method": "r²SCAN", "program": "our DFT code", "energy_above_hull_meV_per_atom": 51, "magnetic_order": "none"}, "notes_on_the_results": {"notes": ["The remaining notes are on the crystal's structure and ground state.", "Another structure of this formula, one from Alexandria in space group Immm, lies 28 meV per atom below the crystal."]}, "run_times": {"this_property": ["Our DFT code, r²SCAN single point with Bader charges (10 atoms, 448 k-points): 19 s on 4 vCPUs (AMD EPYC)."]}}